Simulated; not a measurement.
{"formula": "AgICl", "space_group": "C2/m", "property": "band gap", "method": {"name": "HSE06, without phonons or spin–orbit coupling, but for the values that name the coupling", "program": "dft", "known_error": "In our tests on 80 compounds of Cu or Ag, HSE06 missed the measured gap by 0.35 eV on average, and was usually too narrow."}, "notes": ["HSE06's band edges were sought on its k-mesh, at points where the ground state's bands lie at or near their edges, and where its own levels pointed to a narrower gap. So a place that symmetry doesn't fix is usually taken from those bands, and is only rough.", "The change that spin–orbit coupling makes to the gap is from HSE06 made self-consistent with it.", "Coordinates of k are in the reciprocal axes of the conventional cell."], "caution": "Some of these results are doubtful; see the notes after them.", "values": {"band_gap_eV": 0.19, "gap_type": "indirect", "valence_top_at": "zone-boundary point k = (1, 0, 0)", "conduction_bottom_at": "near k = (0.47, 0.17, 0.17)", "least_direct_gap_eV": 0.5, "least_direct_gap_at": "zone-boundary point k = (1, 0, 0)", "band_gap_with_spin_orbit_eV": 0.14, "least_direct_gap_with_spin_orbit_eV": 0.38}, "structure": {"cell": {"a": 12.07, "b": 3.919, "c": 7.197, "beta": 89.81}, "sites": [["Ag", "4i", 0.2458, 0, 0.2703], ["I", "4i", 0.3959, 0, 0.874], ["Cl", "4i", 0.1377, 0, 0.6283]], "relaxed_in": "r²SCAN+rVV10", "starting_structure": "a calculated one from the Alexandria database"}, "ground_state": {"method": "r²SCAN+rVV10", "program": "dft", "energy_above_hull_meV_per_atom": 55, "band_gap_eV": 0.0, "band_gap_with_spin_orbit_eV": 0.0, "magnetic_order": "none"}, "notes_on_the_results": {"notes": ["In so narrow a gap the coupling may have inverted the bands, which this calculation doesn't check.", "The remaining notes are on the crystal's structure and ground state.", "The crystal's strongest bonds, judged by their lengths, formed layers before its relaxation, and now form a three-dimensional network.", "The ground state's bands, in r²SCAN+rVV10, touch or overlap only slightly, and that functional can close a real gap.", "Spin–orbit coupling takes the ground state's density of states at the Fermi level from 0.16 to 0.21 per eV per atom."]}, "run_times": {"this_property": ["HSE06 single point with band energies, 4 runs (6 atoms): from 24 s (96 k-points, bands at 4 k-points) to 66 s (72 k-points, bands at 4 k-points) on 16 vCPUs (Intel Xeon), summing to 2.4 min.", "HSE06 single point, 2 runs (6 atoms): 22 s (72 k-points) and 29 s (96 k-points) on 16 vCPUs (Intel Xeon).", "HSE06+SOC single point with band energies, 4 runs (6 atoms, 72 k-points): from 1.7 min (bands at 1 k-point) to 3.4 min (bands at 10 k-points) on 16 vCPUs (Intel Xeon), summing to 11 min.", "Together these used 3.8 vCPU-hours."]}}